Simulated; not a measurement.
{"formula": "RbCu2VS4", "space_group": "Ama2", "property": "the gap in a hybrid made for molecules, with unscreened exchange at long range", "method": {"name": "a long-range corrected hybrid, starting from the crystal as relaxed in r²SCAN", "program": "dft", "settings": {"hybrid": "LC-wPBE"}, "run_in": "LC-ωPBE", "as_run": ["The DFT code calculated the crystal as relaxed in r²SCAN, with no atom moved, in LC-ωPBE, which has no exact exchange at short range and 100% at long range, on PBE."], "in_general": "CAM-B3LYP (Yanai et al., 2004) and LC-ωPBE (Vydrov and Scuseria, 2006) lack a crystal's screening. Spin–orbit coupling and zero-point motion are left out. Allowing for those, in our tests CAM-B3LYP's gaps were 1 to 3 eV too wide in semiconductors and main-group oxides, and LC-ωPBE's 4 to 5, reaching 5 and 7 with partly filled d shells. CAM-B3LYP was within about 1 eV in alkali halides and alkaline-earth fluorides. The DFT code gives the levels and the moments. Our own scripts find the band edges, taking levels between the k-mesh's points from a like hybrid of shorter range."}, "notes": ["The DFT code calculated the crystal as relaxed in r²SCAN, with no atom moved, in LC-ωPBE, which has no exact exchange at short range and 100% at long range, on PBE."], "structure": {"cell": {"a": 7.404, "b": 18.397, "c": 5.391}, "sites": [["Rb", "4b", 0.25, 0.1826, 0], ["Cu", "4a", 0, 0, 0.2629], ["Cu", "4b", 0.25, 0.396, 0.2464], ["V", "4b", 0.25, 0.3934, 0.7468], ["S", "4b", 0.25, 0.2991, 0.5096], ["S", "4b", 0.25, 0.4927, 0.5137], ["S", "8c", 0.0095, 0.3942, 0.9814]], "relaxed_in": "r²SCAN", "starting_structure": "a measured one from the Crystallography Open Database"}, "values": {"band_gap_by_LC-ωPBE_in_eV": 6.87}, "notes_on_the_results": {"notes": ["Band gap (LC-ωPBE): 6.87 eV, indirect, from the zone-boundary point k = (0, 0.5, 0.5) to the zone-boundary point k = (0, 1, 0). The least direct gap is 6.98 eV, at the zone-boundary point k = (0, 0.5, 0.5). r²SCAN's own gap is 1.28 eV, from the zone-boundary point k = (0, 0.5, 0.5) to Γ, and its least direct gap is 1.39 eV. Here k is in the reciprocal axes of the conventional cell."]}, "run_times": {"this_calculation": ["LC-ωPBE single point (16 atoms, 48 k-points): 2.0 min on 16 vCPUs (AMD EPYC).", "The DFT code, double-range-separated hybrid single point with band energies (16 atoms, 48 k-points, bands at 1 k-point): 2.1 min on 16 vCPUs (AMD EPYC).", "Together these used 66 vCPU-minutes."]}}